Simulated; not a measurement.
{"formula": "Ca2Cu(PO4)2", "space_group": "C2/m", "property": "refractive index and optical absorption", "method": {"name": "r²SCAN by independent particles, moved to HSE06's gap, without excitons, local fields, phonons or spin–orbit coupling", "program": "dft", "known_error": "We have no test on magnets, and in our tests on 54 other crystals with direct gaps over 1.2 eV, it missed the refractive index measured below the gap by 3% on average."}, "notes": ["The onsets share the error of HSE06's gap. In our tests on nine magnetic oxides of copper, HSE06's gap was always wider than the measured one, by 1.4 eV on average.", "The remaining notes are on the crystal's structure and ground state.", "r²SCAN can choose the wrong magnetic order, or give one to a crystal that really has none."], "caution": "Some of these results are doubtful; see the notes after them.", "structure": {"cell": {"a": 11.062, "b": 5.034, "c": 6.315, "beta": 108.64}, "sites": [["Ca", "4i", 0.3338, 0, 0.2769], ["Cu", "2a", 0, 0, 0], ["P", "4i", 0.3477, 0, 0.7802], ["O", "4i", 0.2118, 0, 0.6183], ["O", "4i", 0.4468, 0, 0.6606], ["O", "8j", 0.1372, 0.254, 0.0628]], "relaxed_in": "r²SCAN", "starting_structure": "a calculated one, made by putting other elements into a structure from the Materials Project or the Crystallography Open Database and relaxing it with the learned potential PET-OMat"}, "values": {"refractive_index_at_long_wavelengths": 1.65, "electronic_permittivity": 2.73, "refractive_index_at_589_nm": 1.67, "refractive_index_at_589_nm_by_polarisation": {"at 9° from c": 1.62, "nearly perpendicular to the bc plane": 1.69, "along b": 1.71}, "birefringence_at_long_wavelengths": 0.071, "birefringence_at_589_nm": 0.088, "abbe_number": 43, "onset_of_direct_absorption_at_1_per_μm_eV": 4.28, "onset_above_band_gap_eV": 0.07, "onset_of_direct_absorption_at_10_per_μm_eV": 4.28, "direct_absorption_at_589_nm_per_μm": 0, "efficiency_of_an_ideal_solar_cell_0.5_μm_thick_by_direct_absorption_percent": 0.0}, "ground_state": {"method": "r²SCAN", "program": "dft", "energy_above_hull_meV_per_atom": 7, "magnetic_order": "antiferromagnetic"}, "notes_on_the_results": {"notes": ["Every transition is moved up by 2.32 eV, which makes the least direct gap 4.28 eV, as in HSE06. The band gap in HSE06 is 4.21 eV, and without phonons nothing is absorbed between the two.", "The transition across r²SCAN's least direct gap is weak: its Kane energy 2|p|²/m is 0.20 eV, as a mean over polarisations. No transition at that point up to 3.0 eV higher has a mean Kane energy of 1 eV. But absorption is strong just above that gap, so the transition across the least direct gap doesn't describe the edge.", "Some polarisation reaches 1 per μm at 4.28 eV, but from 4.48 to 4.97 eV none does, and only at 5.30 eV do they all. The first polarisation lies at 12° from b and the last at 21° from c, 81° apart. In between, the strongest absorption falls back to 0.00 per μm, at 4.60 eV.", "Up to 11 eV, the mean ε₂, smoothed, has peaks of 1.6 at 5.4 eV and 0.48 at 6.6 eV.", "The shift exceeds the gap that it corrects, so the strength of the absorption near the edge is uncertain. Where that absorption is strong, the index is uncertain too, even at long wavelengths. In a magnet one shift for all transitions is crude, and those within an ion's own shell, which colour many such crystals, are missing.", "A weaker band lies below the main absorption, and the onset at 1 per μm may be either's.", "The remaining notes are on the crystal's structure and ground state.", "Without a U, the gap in r²SCAN of a compound with moments on an open d shell can be several times too narrow."]}, "run_times": {"this_property": ["HSE06 single point with band energies (26 atoms, 24 k-points, bands at 6 k-points, spin-polarised): 57 s on 16 vCPUs (AMD EPYC).", "r²SCAN single point with independent-particle optics, 2 runs (26 atoms, 144 k-points, spin-polarised): 1.7 min (1 k-point for the optics, 57 empty bands) and 23 min (94 empty bands) on 16 vCPUs (AMD EPYC).", "Together these used 6.9 vCPU-hours."]}}